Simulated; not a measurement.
{"formula": "MgPd6In", "space_group": "P-6m2", "property": "Bader charges", "method": {"name": "r²SCAN, with Bader's analysis of the density", "program": "our DFT code", "known_error": "In our tests on over 100 crystals, our DFT code's and VASP's mean charges of an element differed by 0.01 e in the median, and by about 0.3 e at most, in perchlorates, where our DFT code's match a calculation with all the electrons."}, "notes": ["A Bader charge is not an oxidation state: in a salt it's usually smaller, and in an alloy it also counts how the atoms share the space.", "Our own script averages the atoms' charges, and gives any maximum of the density on a bond between two like atoms of a non-metal or metalloid to those atoms.", "Electrons between the atoms, as in an electride, count as an atom's unless the density has a maximum there."], "caution": "The crystal's structure or ground state is in some doubt; see the notes after the results.", "structure": {"cell": {"a": 5.646, "c": 4.539}, "sites": [["Mg", "1a", 0, 0, 0], ["Pd", "3j", 0.5013, 0.4987, 0], ["Pd", "3k", 0.8336, 0.1664, 0.5], ["In", "1d", "1/3", "2/3", 0.5]], "relaxed_in": "r²SCAN", "starting_structure": "a calculated one from the Alexandria database"}, "values": {"mean_charges_e": {"Mg": 1.61, "Pd": -0.41, "In": 0.85}, "mean_basin_volumes_Å3": {"Mg": 5.5, "Pd": 17.6, "In": 14.4}}, "ground_state": {"method": "r²SCAN", "program": "our DFT code", "energy_above_hull_meV_per_atom": 24, "magnetic_order": "none"}, "notes_on_the_results": {"notes": ["The remaining notes are on the crystal's structure and ground state.", "Another structure of this formula, one from OQMD in space group I4mm, lies 17 meV per atom below the crystal."]}, "run_times": {"this_property": ["Our DFT code, r²SCAN single point with Bader charges (8 atoms, 891 k-points): 27 s on 4 vCPUs (AMD EPYC)."]}}